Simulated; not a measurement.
{"formula": "Ti6Ni7Al16", "space_group": "Fm-3m", "property": "surface energy and work function", "of": {"face": "(1 0 0)", "termination": "half a plane of Ni, with Ti at 0.79 Å beneath it as cut"}, "method": {"name": "r²SCAN on a slab", "program": "dft", "known_error": "In our r²SCAN tests, work functions were 0.2 eV too low on average and up to 0.7 (37 faces of 16 crystals), and five elements' mean surface energies within 21% of measurement; compounds' are untested."}, "notes": ["The slab has no spin, so any moment that Ni would take up at the face is left out.", "The surface stress is rough: in our test on one face of a metal, it went from 0.8 to 1.9 N/m with the mesh and the thickness.", "The cut leaves half of one plane on each side, and a face that ends in a whole plane can have very different values.", "The cut breaks 23.2 Al–Al (2.66 to 2.89 Å), 23.2 Ni–Al (2.40 to 2.58 Å), 11.6 Ti–Al (3.05 Å) and 11.6 Ti–Ni (3.04 Å) bonds per nm², for the two new faces together.", "The slab is bare and stoichiometric. A learned potential (PET-OMat) chose its cut and starting positions, from which r²SCAN relaxed it. A reconstruction may have been missed, and no other thickness was tried."], "structure": {"cell": {"a": 11.734}, "sites": [["Ti", "24e", 0.3173, 0, 0], ["Ni", "4a", 0, 0, 0], ["Ni", "24d", 0, 0.25, 0.25], ["Al", "32f", 0.119, 0.119, 0.119], ["Al", "32f", 0.3372, 0.3372, 0.3372]], "relaxed_in": "r²SCAN", "starting_structure": "a calculated one from the Materials Project", "slab": {"atoms": 58, "thickness_A": 11.7, "surface_cell": {"a": 8.3, "b": 8.3, "gamma": 90.0}}}, "values": {"surface_energy_J_per_m2": 2.06, "work_function_eV": 4.5, "tensile_surface_stress_averaged_over_directions_N_per_m": 0.7, "outer_atoms_move_out_from_slab_middle_A": {"Ni": -0.49}}, "ground_state": {"method": "r²SCAN", "program": "dft", "energy_above_hull_meV_per_atom": 0, "magnetic_order": "none"}, "notes_on_the_results": {"notes": ["Another cut of this face gives 2.12 J/m², as the mean of its two sides."]}, "run_times": {"this_property": ["The learned potential PET-OMat, first guess at the structure, which DFT may not use (29 atoms): 7 s on 4 vCPUs (AMD EPYC).", "The learned potential PET-OMat, screening and relaxations of candidate slabs, 4 runs: from 38 s (at most 112 atoms, 1 face) to 3.7 min (at most 200 atoms, 3 faces) on 16 vCPUs, summing to 6.7 min.", "r²SCAN relaxation in a fixed cell (58 atoms, 25 k-points, cell with vacuum, 5 steps): 3.5 min on 4 vCPUs (Intel Xeon Platinum 8488C).", "r²SCAN relaxation in a fixed cell (58 atoms, 25 k-points, cell with vacuum, 4 steps): 5 s on one H100 GPU.", "r²SCAN relaxation in a fixed cell, 3 runs (cell with vacuum): from 33 s (58 atoms, 25 k-points, 6 steps) to 2.5 min (87 atoms, 20 k-points, 5 steps) on 16 vCPUs (Intel Xeon), summing to 4.9 min.", "r²SCAN single point, 5 runs: from 94 s (58 atoms, 49 k-points, cell with vacuum) to 22 min (87 atoms, 35 k-points, cell with vacuum) on 4 vCPUs, summing to 33 min.", "r²SCAN single point, 3 runs: from 48 s (58 atoms, 49 k-points, cell with vacuum) to 1.7 min (87 atoms, 35 k-points, cell with vacuum) on 16 vCPUs, summing to 4.0 min.", "Together these used 6.6 vCPU-hours and 5 s of an H100.", "These runs were for 5 cuts of its faces together."]}}